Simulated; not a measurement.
{"formula": "KDy(C2O4)(SO4)·H2O", "space_group": "P2_1/c", "property": "electric field gradients and quadrupole couplings", "method": {"name": "r²SCAN+rVV10", "program": "our DFT code", "known_error": "In our tests on 74 crystals, 83 quadrupole couplings of various elements lay typically 10% from the measured ones, and within 25% four times in five, though small ones can be far off."}, "notes": ["The gradients are for atoms at rest. Vzz is the tensor's principal value of largest size. A coupling is the size of eQVzz/h, for the isotope's tabulated quadrupole moment Q (Stone, IAEA, INDC(NDS)-0833, 2021). A site's number counts its element's sites in the structure's order.", "Our tests had no ²H. Where water or a CH₃, NH₃ or NH₄ group turns, a measured coupling is an average, and can be far smaller.", "Any hyperfine field from the 4f moments of Dy is left out.", "The remaining notes are on the crystal's structure and ground state.", "Dy is calculated as trivalent, with its 4f electrons held in the core, so their moment and levels are left out. Its PAW file is pslibrary's, regenerated with an added f projector that was set by agreement with VASP.", "The gap in r²SCAN+rVV10 is usually too narrow, but the 4f levels that are left out, above all Pr's and Tb's, can really lie inside a wide gap, and make the real one narrower still."], "caution": "Some of these results are doubtful; see the notes after them.", "values": {"sites": {"K": {"Vzz_1e21_V_per_m2": -1.71, "asymmetry": 0.28, "Vzz_axis": "at 12° to its shortest bond (to O)", "isotope": "39K", "quadrupole_coupling_size_MHz": 2.49, "highest_NQR_line_MHz": 1.26}, "Dy": {"Vzz_1e21_V_per_m2": null}, "H1": {"Vzz_1e21_V_per_m2": 3.69, "asymmetry": 0.11, "isotope": "2H", "quadrupole_coupling_size_MHz": 0.255, "highest_NQR_line_MHz": 0.198}, "H2": {"Vzz_1e21_V_per_m2": 3.29, "asymmetry": 0.12, "isotope": "2H", "quadrupole_coupling_size_MHz": 0.227, "highest_NQR_line_MHz": 0.177}, "C1": {"Vzz_1e21_V_per_m2": 4.05, "asymmetry": 0.3}, "C2": {"Vzz_1e21_V_per_m2": 4.08, "asymmetry": 0.34}, "S": {"Vzz_1e21_V_per_m2": -1.45, "asymmetry": 0.72, "isotope": "33S", "quadrupole_coupling_size_MHz": 2.44, "highest_NQR_line_MHz": 1.32}, "O1": {"Vzz_1e21_V_per_m2": 13.8, "asymmetry": 0.06, "isotope": "17O", "quadrupole_coupling_size_MHz": 8.52, "highest_NQR_line_MHz": 2.56}, "O2": {"Vzz_1e21_V_per_m2": -13.0, "asymmetry": 0.74, "isotope": "17O", "quadrupole_coupling_size_MHz": 8.02, "highest_NQR_line_MHz": 2.21}, "O3": {"Vzz_1e21_V_per_m2": -12.2, "asymmetry": 0.57, "isotope": "17O", "quadrupole_coupling_size_MHz": 7.55, "highest_NQR_line_MHz": 2.15}, "O4": {"Vzz_1e21_V_per_m2": 14.0, "asymmetry": 0.14, "isotope": "17O", "quadrupole_coupling_size_MHz": 8.64, "highest_NQR_line_MHz": 2.58}, "O5": {"Vzz_1e21_V_per_m2": -11.7, "asymmetry": 0.51, "isotope": "17O", "quadrupole_coupling_size_MHz": 7.27, "highest_NQR_line_MHz": 2.09}, "O6": {"Vzz_1e21_V_per_m2": 13.0, "asymmetry": 0.03, "isotope": "17O", "quadrupole_coupling_size_MHz": 8.03, "highest_NQR_line_MHz": 2.41}, "O7": {"Vzz_1e21_V_per_m2": -11.7, "asymmetry": 0.54, "isotope": "17O", "quadrupole_coupling_size_MHz": 7.27, "highest_NQR_line_MHz": 2.07}, "O8": {"Vzz_1e21_V_per_m2": -11.6, "asymmetry": 0.65, "isotope": "17O", "quadrupole_coupling_size_MHz": 7.2, "highest_NQR_line_MHz": 2.02}, "O9": {"Vzz_1e21_V_per_m2": 14.0, "asymmetry": 0.03, "isotope": "17O", "quadrupole_coupling_size_MHz": 8.7, "highest_NQR_line_MHz": 2.61}}}, "structure": {"cell": {"a": 6.498, "b": 8.449, "c": 14.422, "beta": 112.99}, "sites": [["K", "4e", 0.0373, 0.1515, 0.3027], ["Dy", "4e", 0.3305, 0.2441, 0.5858], ["H", "4e", 0.0345, 0.0366, 0.9213], ["H", "4e", 0.2695, 0.4666, 0.4172], ["C", "4e", 0.3658, 0.5333, 0.733], ["C", "4e", 0.4114, 0.0377, 0.7791], ["S", "4e", 0.2636, 0.6655, 0.0273], ["O", "4e", 0.0531, 0.7426, 0.9611], ["O", "4e", 0.1767, 0.093, 0.945], ["O", "4e", 0.2168, 0.052, 0.1707], ["O", "4e", 0.2467, 0.0069, 0.5033], ["O", "4e", 0.2627, 0.1279, 0.723], ["O", "4e", 0.3024, 0.6888, 0.1336], ["O", "4e", 0.348, 0.609, 0.804], ["O", "4e", 0.3943, 0.5538, 0.345], ["O", "4e", 0.4502, 0.7365, 0.0073]], "relaxed_in": "r²SCAN+rVV10", "starting_structure": "a measured one from the Crystallography Open Database"}, "ground_state": {"method": "r²SCAN+rVV10", "program": "our DFT code", "energy_above_hull_meV_per_atom": 14, "magnetic_order_without_4f_moments": "none"}, "notes_on_the_results": {"notes": ["In 10²¹ V/m², Vzz comes out as −6.25 (asymmetry 0.94) at Dy. That isn't given as a value, since the 4f electrons are frozen as a round shell, which leaves out their own gradient.", "Where the asymmetry is near 1, Vzz's sign and axis say little.", "The remaining notes are on the crystal's structure and ground state.", "Its volume ends 7% smaller than in the measured structure from which it began."]}, "run_times": {"this_property": ["Our DFT code, r²SCAN+rVV10 single point with electric field gradients (64 atoms, 60 k-points): 38 s on 16 vCPUs (AMD EPYC)."]}}